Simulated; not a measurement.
{"formula": "C13H11BrF3NO4", "space_group": "P-1", "property": "Bader charges", "method": {"name": "r²SCAN+rVV10, with Bader's analysis of the density", "program": "our DFT code", "known_error": "In our tests on over 100 crystals, our DFT code's and VASP's mean charges of an element differed by 0.01 e in the median, and by about 0.3 e at most, in perchlorates, where our DFT code's match a calculation with all the electrons."}, "notes": ["Sites are numbered by element in the order of the structure's list, and are given only where an element's atoms differ by 0.05 e or more.", "A Bader charge is not an oxidation state: in a salt it's usually smaller, and in an alloy it also counts how the atoms share the space.", "Our own script averages the atoms' charges, and gives any maximum of the density on a bond between two like atoms of a non-metal or metalloid to those atoms.", "The remaining notes are on the crystal's structure and ground state.", "In a crystal of molecules, the gap in r²SCAN+rVV10 was typically 35 to 45% narrower than by G₀W₀ in our tests."], "caution": "The crystal's structure or ground state is in some doubt; see the notes after the results.", "values": {"mean_charges_e": {"C": 0.51, "H": 0.12, "O": -1.17, "N": -1.24, "Br": -0.03, "F": -0.68}, "charges_of_unlike_sites_e": {"C1": 1.73, "C2": 0.0, "C3": 0.43, "C4": 0.42, "C5": -0.09, "C6": 0.99, "C7": 1.33, "C8": 0.02, "C9": 0.03, "C10": 1.87, "C11": -0.02, "C12": -0.03, "C13": -0.02, "H1": 0.04, "H2": 0.02, "H3": 0.13, "H4": 0.06, "H5": 0.04, "H6": 0.03, "H7": 0.09, "H8": 0.1, "H9": 0.63, "H10": 0.08, "H11": 0.09, "O1": -1.15, "O2": -1.22, "O3": -1.12, "O4": -1.19}, "mean_basin_volumes_Å3": {"C": 8.2, "H": 6.1, "O": 15.4, "N": 14.2, "Br": 35.7, "F": 15.4}}, "structure": {"cell": {"a": 9.995, "b": 8.441, "c": 9.864, "alpha": 73.96, "beta": 59.68, "gamma": 85.11}, "sites": [["C", "2i", -0.0065, 0.4795, 0.2319], ["C", "2i", 0.1115, 0.2289, 0.5089], ["C", "2i", 0.1368, 0.565, 0.79], ["C", "2i", 0.137, 0.3695, 0.3643], ["C", "2i", 0.2734, 0.1487, 0.0621], ["C", "2i", 0.3009, 0.5966, 0.6359], ["C", "2i", 0.3068, 0.4087, 0.84], ["C", "2i", 0.3249, 0.0553, 0.1647], ["C", "2i", 0.3578, 0.2936, 0.9436], ["C", "2i", 0.3586, 0.7794, 0.5761], ["C", "2i", 0.4483, 0.7566, 0.9726], ["C", "2i", 0.501, 0.6632, 0.0736], ["C", "2i", 0.4627, 0.1038, 0.1485], ["H", "2i", -0.0041, 0.7608, 0.382], ["H", "2i", 0.1063, 0.1106, 0.4867], ["H", "2i", 0.1042, 0.6698, 0.8429], ["H", "2i", 0.1332, 0.4901, 0.3861], ["H", "2i", 0.2069, 0.2314, 0.5323], ["H", "2i", 0.2468, 0.3655, 0.2542], ["H", "2i", 0.2587, 0.9432, 0.2548], ["H", "2i", 0.338, 0.7209, 0.9897], ["H", "2i", 0.4138, 0.5306, 0.4334], ["H", "2i", 0.4356, 0.5518, 0.166], ["H", "2i", 0.4983, 0.9702, 0.771], ["O", "2i", 0.013, 0.351, 0.3321], ["O", "2i", 0.0696, 0.6096, 0.1636], ["O", "2i", 0.1543, 0.429, 0.904], ["O", "2i", 0.3039, 0.548, 0.5116], ["N", "2i", 0.3979, 0.4992, 0.6955], ["Br", "2i", 0.0954, 0.0613, 0.0794], ["F", "2i", 0.2727, 0.8764, 0.5222], ["F", "2i", 0.3522, 0.8322, 0.6959], ["F", "2i", 0.4933, 0.1968, 0.547]], "relaxed_in": "r²SCAN+rVV10", "starting_structure": "a measured one from the Crystallography Open Database"}, "ground_state": {"method": "r²SCAN+rVV10", "program": "our DFT code", "energy_above_hull_meV_per_atom": 291, "magnetic_order": "none"}, "notes_on_the_results": {"notes": ["The basins leave out 4% of the cell, where the density is under 0.001 electrons per bohr³.", "The remaining notes are on the crystal's structure and ground state.", "The crystal's relaxation moved far from the starting structure.", "Its volume ends 5% smaller and its cell's b ends 11% shorter than in the measured structure from which it began. The calculation leaves out thermal and zero-point expansion."]}, "run_times": {"this_property": ["Our DFT code, r²SCAN+rVV10 single point with Bader charges (66 atoms, 64 k-points): 66 s on 16 vCPUs (Intel Xeon)."]}}